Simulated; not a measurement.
{"formula": "CaIn", "space_group": "I4/mmm", "property": "electron–phonon coupling and superconductivity", "method": {"name": "Harmonic phonons and their coupling to the electrons by linear response in r²SCAN, without spin–orbit coupling, and then the isotropic Eliashberg equations, with an assumed μ* of 0.13, the conventional value (arXiv:cond-mat/9604124), which we take at the phonons' root mean square energy", "program": "dft", "known_error": "In our tests on 39 superconductors it gave 0.3 to 5.5 times the measured transition temperature, and typically 1.3 times, on 20 its λ was typically 1.5 times the value inferred from experiment, and a few metals that hardly superconduct, or don't, got transitions of up to 12 K."}, "notes": ["The mesh of phonons stands for a supercell 13 Å wide. The electrons' smearing of 0.4 eV, with which the phonons were calculated, can hide a weak charge-density wave. For the sums over the Fermi surface, the phonons and their coupling were interpolated onto a much denser mesh.", "A transition temperature of zero means that none was found down to 0.1 K."], "caution": "Some of these results are doubtful; see the notes after them.", "values": {"electron_phonon_coupling_lambda": 0.33, "lambda_by_the_element_that_moves": {"Ca": 0.11, "In": 0.22}, "three_lowest_branches_share_of_lambda_percent": 24, "most_strongly_coupled_share_of_the_zone_that_gives_half_of_lambda_percent": 41, "superconducting_temperature_K": 0.0, "superconducting_temperature_at_other_mu_star_K": {"0.10": 0.11, "0.16": 0}, "superconducting_temperature_anisotropic_K": 0.0, "sommerfeld_coefficient_with_phonon_enhancement_mJ_per_K2_per_mol_of_formula_units": 2.5, "states_of_both_spins_at_fermi_level_per_eV_per_atom": 0.4, "plasma_energy_eV": 4.1, "root_mean_square_fermi_speed_1e6_m_per_s": 0.67, "coupling_weighted_logarithmic_mean_phonon_energy_meV": 10, "coupling_weighted_root_mean_square_phonon_energy_meV": 13, "lambda_times_mean_square_phonon_energy_meV2": 56, "phonon_energy_below_which_half_of_lambda_lies_meV": 9.6, "highest_phonon_energy_meV": 25}, "structure": {"cell": {"a": 7.361, "c": 8.34}, "sites": [["Ca", "4d", 0, 0.5, 0.25], ["Ca", "4e", 0, 0, 0.2078], ["In", "8h", 0.2822, 0.2822, 0]], "relaxed_in": "r²SCAN", "starting_structure": "a calculated one from the Materials Project"}, "ground_state": {"method": "r²SCAN", "program": "dft", "energy_above_hull_meV_per_atom": 0, "magnetic_order": "none"}, "notes_on_the_results": {"notes": ["With an eighth of the points on the mesh for the Fermi surface, λ comes out 1% lower. The full mesh's density of states is within 3% of the converged one. The phonons' own mesh wasn't refined."]}, "run_times": {"this_property": ["r²SCAN single point, 2 runs (8 atoms): 8 s (45 k-points) and 20 s (384 k-points) on 4 vCPUs (Intel Xeon).", "r²SCAN relaxation (8 atoms, 192 k-points, 2 steps): 17 s on 4 vCPUs (Intel Xeon).", "r²SCAN DFPT electron–phonon coupling with its ground state, Boltzmann resistivity and Eliashberg equations (8 atoms, 4×4×4 k-mesh, 2×2×2 q-mesh, 12×12×12 fine k- and q-mesh): 29 min on 16 vCPUs (Intel Xeon).", "Together these used 7.9 vCPU-hours."]}}